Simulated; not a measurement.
{"formula": "LiRuSn4", "space_group": "I4/mcm", "property": "relaxed structure and formation energy", "method": {"name": "r²SCAN", "program": "dft", "known_error": "On alloys and other crystals with few anions or none in our tests, it missed measured formation enthalpies by 0.05 eV per atom and volumes by 1.5% on average. Its competing phases and elements may have used one too. Put on one zero, their energies agreed within 0.13 meV per atom in nine of ten, but about one magnetic run in fifty ended in another state."}, "notes": ["A learned potential took the relaxation's first steps, and DFT finished it. No distortion of lower symmetry was looked for, except any that an order of spins or orbitals brings, so the crystal may be unstable against one.", "The values with spin–orbit coupling rest on a further run, with no atom moved. All the others leave it out.", "The hull is built from a list of measured and predicted phases of these elements, in the same method. Most of those were relaxed by a learned potential and then loosely by DFT, which in a few left the potential's cell as it was.", "In our tests the cohesive energies of 22 transition metals missed by 0.4 eV per atom on average, and a compound carries its elements' errors in proportion.", "The states at the Fermi level are averaged over about 0.1 eV.", "The formation energy is relative to bcc Li, hcp Ru and grey Sn.", "Our list of phases has no other structure of this formula, so none was compared.", "r²SCAN puts grey tin, the reference for Sn, about 0.1 eV per atom too far below white tin, the metal (against the real difference in Mehl et al., arXiv:2010.07168). So a metal's formation energy can be about 0.1 eV too high for each Sn atom, as our fit to measured intermetallics also finds, with a wide scatter. That changes its energy above the hull only where elemental Sn is a competing phase."], "values": {"formation_energy_eV_per_atom": -0.225, "energy_above_hull_meV_per_atom": 0, "cohesive_energy_eV_per_atom": 3.71, "band_gap_eV": 0.0, "states_at_fermi_level_per_eV_per_atom": 0.37, "unenhanced_sommerfeld_coefficient_mJ_per_K2_per_mol_of_atoms": 0.88, "density_g_per_cm3": 7.8, "volume_Å3_per_atom": 20.68, "magnetic_order": "none", "formation_energy_with_spin_orbit_eV_per_atom": -0.222, "band_gap_with_spin_orbit_eV": 0.0, "states_at_fermi_level_with_spin_orbit_per_eV_per_atom": 0.38, "dimensions_of_bonding": 3, "is_polar": false, "nearest_neighbours_Å": {"Li–Ru": 2.79, "Ru–Sn": 2.8}, "neighbours": {"Li": "2 Ru at 2.79 Å and 8 Sn at 2.94 Å", "Ru": "2 Li at 2.79 Å and 8 Sn at 2.80 Å", "Sn": "2 Ru at 2.80 Å, 2 Li at 2.94 Å and 9 Sn at 3.01 to 3.55 Å"}, "lowest_mixture_of_other_formulas": [{"formula": "Ru3Sn7", "space_group": "Im-3m", "share_of_atoms": 0.556, "formation_energy_eV_per_atom": -0.166, "structure_is_from": "the Materials Project"}, {"formula": "LiSn", "space_group": "I4_1/amd", "share_of_atoms": 0.333, "formation_energy_eV_per_atom": -0.329, "structure_is_from": "the Materials Project"}, {"formula": "Sn", "share_of_atoms": 0.111}], "energy_above_that_mixture_meV_per_atom": -23}, "measured": ["Measured at an unlisted temperature: a = 6.626 Å and c = 11.170 Å (Wu et al., Zeitschrift für anorganische und allgemeine Chemie 628, 1484, 2002; COD 1536686). The relaxed volume is 1.2% larger. In the measured cell, the relaxed fractional coordinates put every atom within 0.02 Å of its measured place.", "Measured: volume 20.43 Å³/atom (diffraction)."], "structure": {"cell": {"a": 6.672, "c": 11.15}, "sites": [["Li", "4c", 0, 0, 0], ["Ru", "4a", 0, 0, 0.25], ["Sn", "16l", 0.1594, 0.6594, 0.138]], "relaxed_in": "r²SCAN", "before_relaxation": {"source": "a measured one from the Crystallography Open Database", "space_group": "I4/mcm", "cell": {"a": 6.626, "c": 11.17}, "sites": [["Li", "4c", 0, 0, 0], ["Ru", "4a", 0, 0, 0.25], ["Sn", "16l", 0.1603, 0.6603, 0.1369]]}}, "notes_on_the_results": {"notes": ["The relaxed crystal is itself among the listed phases, one from the Materials Project, and the Materials Project or the COD lists a sample in its space group.", "No lower state came from starting with parallel or opposed spins."]}, "run_times": {"relaxation_and_ground_state": ["r²SCAN single point, 6 runs (12 atoms): from 12 s (128 k-points, light settings) to 23 s (128 k-points, spin-polarised, light settings) on 4 vCPUs, summing to 1.7 min.", "r²SCAN single point, 4 runs (24 atoms, 64 k-points, spin-polarised, light settings): 13 to 15 s each on 16 vCPUs (AMD EPYC), summing to 54 s.", "r²SCAN relaxation (12 atoms, 144 k-points, 5 steps): 8 s on 16 vCPUs (AMD EPYC).", "r²SCAN single point with band energies (12 atoms, 200 k-points, bands at 90 k-points): 9 s on 16 vCPUs (AMD EPYC).", "r²SCAN single point with density of states (12 atoms, 75 k-points, 600-point k-mesh for the density of states): 16 s on 4 vCPUs (AMD EPYC).", "r²SCAN+SOC single point with density of states (12 atoms, 75 k-points, 600-point k-mesh for the density of states): 22 s on 16 vCPUs (AMD EPYC).", "Together these used 33 vCPU-minutes."]}}